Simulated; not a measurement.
{"formula": "WFe14Ge", "space_group": "Cmmm", "property": "electric field gradients and quadrupole couplings", "method": {"name": "r²SCAN", "program": "dft", "known_error": "In our tests on 74 crystals, none a known magnet or with a U, 83 quadrupole couplings lay typically 10% from the measured ones, but small ones can be far off, and in four salts with nearly degenerate d orbitals Fe's Mössbauer splittings were mostly 1.6 to 3 times too large."}, "notes": ["The gradients are for atoms at rest. Vzz is the tensor's principal value of largest size. A coupling is the size of eQVzz/h, for the isotope's tabulated quadrupole moment Q (Stone, IAEA, INDC(NDS)-0833, 2021). A site's number counts its element's sites in the structure's order.", "Spin–orbit coupling is left out, which can move the gradients at and beside W. In our tests it moved some heavy elements' by next to nothing, and Bi's in Bi₂Se₃ by over half.", "We haven't compared a gradient at W with measurement, so the known error doesn't cover it.", "The gradients are those of the magnetic state, whose order, uneven filling of the orbitals or slight distortion can give a site a gradient or an asymmetry that the structure's symmetry forbids. Where it makes a site's atoms differ, the largest is given. An NQR line leaves out the hyperfine field of that order, which would split it.", "The remaining notes are on the crystal's structure and ground state.", "r²SCAN puts the magnetic metals Cr, Fe and Co too low in energy beside many of their compounds, so one that has been made can seem unstable, most of all where that element is among its competing phases.", "r²SCAN can give a metal moments that are too large, or that the real one lacks, and can choose the wrong order."], "caution": "Some of these results are doubtful; see the notes after them.", "values": {"sites": {"W": {"Vzz_1e21_V_per_m2": 17.7, "asymmetry": 0.33}, "Fe1": {"Vzz_1e21_V_per_m2": -0.46, "asymmetry": 0.5}, "Fe2": {"Vzz_1e21_V_per_m2": 0.52, "asymmetry": 0.85}, "Fe3": {"Vzz_1e21_V_per_m2": 5.28, "asymmetry": 0.6}, "Fe4": {"Vzz_1e21_V_per_m2": -0.46, "asymmetry": 0.85}, "Fe5": {"Vzz_1e21_V_per_m2": 2.96, "asymmetry": 0.15}, "Fe6": {"Vzz_1e21_V_per_m2": 2.67, "asymmetry": 0.34}, "Ge": {"Vzz_1e21_V_per_m2": 2.31, "asymmetry": 0.66, "Vzz_axis": "along c", "isotope": "73Ge", "quadrupole_coupling_size_MHz": 10.9, "highest_NQR_line_MHz": 1.76}}}, "structure": {"cell": {"a": 5.817, "b": 8.138, "c": 8.137}, "sites": [["W", "2a", 0, 0, 0], ["Fe", "2c", 0.5, 0, 0.5], ["Fe", "2d", 0, 0, 0.5], ["Fe", "4e", 0.25, 0.25, 0], ["Fe", "4f", 0.25, 0.25, 0.5], ["Fe", "8n", 0, 0.2513, 0.2501], ["Fe", "8o", 0.249, 0, 0.2571], ["Ge", "2b", 0.5, 0, 0]], "relaxed_in": "r²SCAN", "starting_structure": "a calculated one from the Alexandria database"}, "ground_state": {"method": "r²SCAN", "program": "dft", "energy_above_hull_meV_per_atom": 62, "magnetic_order": "ferrimagnetic"}, "notes_on_the_results": {"notes": ["By Löwdin's projections, Ge's p orbital along the axis of Vzz holds 1.16 electrons, and the two across it 1.15 each on average. These counts move charge from anions to cations, so they compare only between sites with like neighbours, and to about 0.03 electron. In our tests an imbalance of under 0.2 electron followed the gradient poorly.", "At W, Fe1, Fe2, Fe3, Fe4, Fe5 and Fe6, a coarser mesh of k-points may change the gradient by up to a quarter, or by 0.04 × 10²¹ V/m² where it is small.", "Where the asymmetry is near 1, Vzz's sign and axis say little."]}, "run_times": {"this_property": ["r²SCAN single point with electric field gradients, 2 runs (16 atoms, spin-polarised): 56 s (500 k-points) and 2.9 min (968 k-points) on 16 vCPUs (Intel Xeon).", "r²SCAN single point (16 atoms, 1,024 k-points, spin-polarised): 5.0 min on 16 vCPUs (Intel Xeon).", "Together these used 2.3 vCPU-hours."]}}